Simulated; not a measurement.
{"formula": "NaCePu2Se4", "space_group": "P2/m", "property": "Bader charges", "method": {"name": "r²SCAN+rVV10, with Bader's analysis of the density", "program": "our DFT code", "known_error": "In our tests on over 100 crystals, our DFT code's and VASP's mean charges of an element differed by 0.01 e in the median, and by about 0.3 e at most, in perchlorates, where our DFT code's match a calculation with all the electrons."}, "notes": ["A Bader charge is not an oxidation state: in a salt it's usually smaller, and in an alloy it also counts how the atoms share the space.", "Our own script averages the atoms' charges, and gives any maximum of the density on a bond between two like atoms of a non-metal or metalloid to those atoms.", "Electrons between the atoms, as in an electride, count as an atom's unless the density has a maximum there.", "The values leave out spin–orbit coupling.", "The remaining notes are on the crystal's structure and ground state.", "r²SCAN leaves the 4f electron of trivalent Ce at the Fermi level, which can make an insulator a metal. A partly filled 4f shell has several states in r²SCAN, and a calculation can end in one that is up to 0.1 eV per atom above the lowest.", "A partly filled 5f shell has several states in r²SCAN, and a calculation can end in one that is up to 0.1 eV per atom above the lowest, with another gap and another ranking of the magnetic orders. In our tests, r²SCAN's volumes for metals with moments on plutonium ran from 6% too small to 10% too large.", "The ground state's moments on plutonium are the spins alone, without the orbital moments that spin–orbit coupling brings. The real moments on plutonium, and their order, may be quite different, and in many such metals they vanish.", "DFT can miss strong correlation in the 5f bands of plutonium, so the real states at the Fermi level may be quite different.", "r²SCAN+rVV10 can give a metal moments that are too large, or that the real one lacks, and can choose the wrong order."], "structure": {"cell": {"a": 7.205, "b": 4.185, "c": 7.358, "beta": 109.13}, "sites": [["Na", "1a", 0, 0, 0], ["Ce", "1e", 0.5, 0.5, 0], ["Pu", "1f", 0, 0.5, 0.5], ["Pu", "1g", 0.5, 0, 0.5], ["Se", "2m", 0.2466, 0, 0.7476], ["Se", "2n", 0.251, 0.5, 0.2525]], "relaxed_in": "r²SCAN+rVV10", "starting_structure": "a calculated one from the Alexandria database"}, "values": {"mean_charges_e": {"Na": 0.85, "Ce": 1.65, "Pu": 1.49, "Se": -1.37}, "mean_basin_volumes_Å3": {"Na": 9.2, "Ce": 21.9, "Pu": 22.5, "Se": 33.4}}, "ground_state": {"method": "r²SCAN+rVV10", "program": "our DFT code", "energy_above_hull_meV_per_atom": 15, "magnetic_order": "antiferromagnetic"}, "run_times": {"this_property": ["Our DFT code, r²SCAN+rVV10 single point with Bader charges (16 atoms, 216 k-points, spin-polarised): 9.4 min on 16 vCPUs (Intel Xeon)."]}}